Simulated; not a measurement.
{"formula": "Sr2BiV3O11", "space_group": "P-1", "property": "point defect", "of": {"defect": "interstitial H"}, "method": {"name": "r²SCAN supercell at one k-point, searched from several starting structures in PBEsol, corrected for its size, and set against HSE06's band edges", "program": "VASP 6.6.1, with our DFT code for the band edges and the permittivity, and pydefect 0.10.1 for the correction"}, "notes": ["Charges from +1 to −3 were calculated, in a supercell of 68 atoms whose images lie 9.7 Å apart. There, at one mean-value k-point, away from Γ, VASP relaxed 16 defect structures with PBEsol, and then, with r²SCAN, the best at each charge that the defect held. A relaxation stops, often at its first step in the second functional, once it is predicted to gain under 4 meV more in the first or 8 meV in the second, and that gain is counted. One that runs out of steps may have up to 50 meV left. The size correction (after Kumagai and Oba) uses a static permittivity of 12.8 to 20.0 by axis."], "values": {"host_band_gap_eV": 4.05, "stable_charges": [1, 0, -1], "transition_levels": [{"charges": "+1/0", "above_valence_band_eV": 2.81, "below_conduction_band_eV": 1.24}, {"charges": "0/-1", "above_valence_band_eV": 3.82, "below_conduction_band_eV": 0.22}], "formation_energy_with_fermi_level_at_valence_band_top_eV": {"+1": -1.61, "0": 1.2, "-1": 5.03, "-2": 9.13}, "formation_energy_with_fermi_level_in_mid_gap_eV": 0.42, "growth_for_these_energies": {"favours_the_defect": "most", "chemical_potentials_from_elements_at_0_K_eV": {"H": -0.71}, "in_equilibrium_with": ["H₂ gas at 1000 K and 1 bar"]}, "unpaired_electrons": {"+1": 0, "0": 1, "-1": 0}, "capture_of_a_carrier": {"charge_before": 0, "captures": "hole", "zero_phonon_line_eV": 2.81, "relaxation_energy_eV": 1.09, "mean_phonon_energy_meV": 83, "huang_rhys_factor": 13.1, "classical_barrier_to_nonradiative_capture_eV": 0.68, "emission_peak_if_radiative_eV": 1.72, "emission_width_at_300_K_eV": 0.74}}, "structure": {"cell": {"a": 6.984, "b": 7.009, "c": 10.225, "alpha": 98.87, "beta": 95.76, "gamma": 92.54}, "sites": [["Sr", "2i", 0.147, 0.2543, 0.4761], ["Sr", "2i", 0.1583, 0.6079, 0.8646], ["Bi", "2i", 0.3468, 0.076, 0.1406], ["V", "2i", 0.1392, 0.1114, 0.8351], ["V", "2i", 0.3423, 0.7634, 0.5391], ["V", "2i", 0.3683, 0.5769, 0.237], ["O", "2i", 0.0451, 0.0578, 0.2327], ["O", "2i", 0.084, 0.2584, 0.9726], ["O", "2i", 0.1634, 0.4655, 0.2633], ["O", "2i", 0.1861, 0.9139, 0.489], ["O", "2i", 0.2002, 0.2576, 0.7301], ["O", "2i", 0.1998, 0.6041, 0.5986], ["O", "2i", 0.3276, 0.7493, 0.1375], ["O", "2i", 0.3285, 0.9719, 0.8927], ["O", "2i", 0.4686, 0.1264, 0.3506], ["O", "2i", 0.4734, 0.6596, 0.4055], ["O", "2i", 0.4926, 0.4026, 0.1561]], "relaxed_in": "r²SCAN", "starting_structure": "a calculated one from the Materials Project"}, "ground_state": {"method": "r²SCAN", "program": "our DFT code", "energy_above_hull_meV_per_atom": 0, "magnetic_order": "none"}, "notes_on_the_results": {"notes": ["Aligned by the mean electrostatic potential, HSE06's valence-band top lies 0.52 eV below r²SCAN's, and its conduction-band bottom 0.50 eV above r²SCAN's, whose gap is 3.03 eV with the supercell's settings. These values leave out spin–orbit coupling, which narrows the ground state's gap by 0.09 eV. Unless it is said below, a deep level stays put while those edges move, so its depth changes by that edge's shift.", "At a charge of +1, it has 1 O at 0.99 Å. At a charge of 0, with one unpaired electron and 79% of the atoms' spin on one V, it has 1 O at 0.98 Å. At a charge of −1, it has 1 V at 1.63 Å.", "At a charge of 0 the defect can capture a hole from the valence-band top, which frees 2.81 eV. The atoms then move, by 2.4 amu^½ Å in mass-weighted distance, and give 1.09 eV to phonons, so the emission peaks at 1.72 eV. Of that relaxation, 0.34 eV is the correction for the cell's size, mostly for the ions' polarisation beyond it. The motion and its forces are only those within the cell. By the forces that set off that motion, the phonons' mean energy is 83 meV, and so the Huang–Rhys factor is 13. That makes the band 0.71 eV wide at half its height in the cold, and 0.74 eV at 300 K. The two states' parabolas cross 0.68 eV up, which is the classical barrier to capture without light. Any error in HSE06's gap passes into these energies. Stiff modes rule the phonons' mean energy, so the Huang–Rhys factor is a lower bound. The hole is taken from its band's edge, though by this method it first traps itself in this crystal, by 0.57 eV, which would lower the zero-phonon line by as much. In our tests in GaN, this method's emission peaks were 0.15 to 0.9 eV too low.", "H₂ is taken as no richer than at 1000 K and 1 bar, and all else is at 0 K. Steam and hydrogen's other gaseous compounds are counted only as solids at 0 K, so in a crystal that hydrogen reduces easily the true formation energy is higher. With the Fermi level less than 1.61 eV above the valence-band top its energy is below zero, so it would form until it had pushed the Fermi level back.", "At a charge of −2, where it isn't stable, the last carriers may be the band's own, which only so small a cell holds near the defect. The level (0/−1) lies inside r²SCAN's own conduction band, and would leave the gap if it moved with that edge to HSE06's. By this method, the last electron at a charge of −1 is bound hardly more deeply, if at all, than one that traps itself in the perfect crystal, which gains 0.73 eV with its self-interaction avoided. So it may belong or pass to the host, and that charge may not be stable. Only its likeliest places were calculated, so a lower one may have been missed. Only the nearest neighbours are listed, so longer bonds may be left out. In such a compound of Bi and V, HSE06's gap may be too wide as well as too narrow, and the levels' depths err with it. The edges' error also passes into the formation energies of charged states, and of those with a shallow or localised carrier.", "The remaining notes are on the crystal's structure and ground state.", "Without spin–orbit coupling, a wide gap in r²SCAN of an oxide of Bi is typically within about 10% of the measured edge of absorption."], "on_the_method": {"known_error": "This sort of defect wasn't checked systematically, but donors' levels deeper than 0.1 eV were 0.4 eV from measured ones on average, and anion vacancies' 0.6 eV; formation energies were 0.5 eV off for Schottky and Frenkel pairs, nearly all in halides, and a like calculation of neutral oxygen vacancies was 0.8 eV off."}}, "run_times": {"this_property": ["Our DFT code, r²SCAN single point (34 atoms, 24 k-points): 10 s on 16 vCPUs (AMD EPYC).", "Our DFT code, HSE06 single point with band energies (34 atoms, 12 k-points, bands at 2 k-points): 3.6 min on 16 vCPUs (AMD EPYC).", "Our DFT code, r²SCAN single point with band energies (34 atoms, 40 k-points, bands at 4 k-points): 15 s on 16 vCPUs (AMD EPYC).", "Our DFT code, r²SCAN DFPT Γ-point phonons, permittivity and Born charges with their ground state (34 atoms, 24 k-points, further k-points of its own for the field's response): 2.3 min on 16 vCPUs (Intel Xeon).", "pydefect, finite-size charge corrections, 19 runs: 2 to 3 s each on 4 vCPUs (AMD EPYC), summing to 46 s.", "Its runs, timed or not, include those on the perfect crystal, and any on an element, but not those behind its hull of competing phases."]}}